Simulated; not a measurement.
{"formula": "Fr3Ag2Br7", "space_group": "I4/mmm", "property": "electric field gradients and quadrupole couplings", "method": {"name": "r²SCAN+rVV10", "program": "dft", "known_error": "In our tests on 74 crystals, 83 quadrupole couplings of various elements lay typically 10% from the measured ones, and within 25% four times in five, though small ones can be far off."}, "notes": ["The gradients are for atoms at rest. Vzz is the tensor's principal value of largest size. A coupling is the size of eQVzz/h, for the isotope's tabulated quadrupole moment Q (Stone, IAEA, INDC(NDS)-0833, 2021). A site's number counts its element's sites in the structure's order.", "The values leave out spin–orbit coupling.", "The remaining notes are on the crystal's structure and ground state.", "Nearly all the compounds of Fr from which the hull is built are copies of like elements' compounds, so a missing competing phase is likelier than usual."], "caution": "The crystal's structure or ground state is in some doubt; see the notes after the results.", "structure": {"cell": {"a": 5.426, "c": 28.367}, "sites": [["Fr", "2a", 0, 0, 0], ["Fr", "4e", 0, 0, 0.1814], ["Ag", "4e", 0, 0, 0.4055], ["Br", "2b", 0, 0, 0.5], ["Br", "4e", 0, 0, 0.3105], ["Br", "8g", 0, 0.5, 0.0917]], "relaxed_in": "r²SCAN+rVV10", "starting_structure": "a guess, made by putting other elements into another crystal's structure, with its cell estimated from like compounds, by learned potentials and a fit to DFT's volumes"}, "values": {"sites": {"Fr1": {"Vzz_1e21_V_per_m2": null}, "Fr2": {"Vzz_1e21_V_per_m2": 0.68, "asymmetry": 0.0}, "Ag": {"Vzz_1e21_V_per_m2": null}, "Br1": {"Vzz_1e21_V_per_m2": 54.5, "asymmetry": 0.0, "Vzz_axis": "along c (towards a neighbouring Ag)", "isotope": "79Br", "quadrupole_coupling_size_MHz": 407, "highest_NQR_line_MHz": 203}, "Br2": {"Vzz_1e21_V_per_m2": 23.1, "asymmetry": 0.0, "Vzz_axis": "along c (towards a neighbouring Ag)", "isotope": "79Br", "quadrupole_coupling_size_MHz": 172, "highest_NQR_line_MHz": 86.1}, "Br3": {"Vzz_1e21_V_per_m2": 43.3, "asymmetry": 0.04, "Vzz_axis": "at right angles to c (towards a neighbouring Ag)", "isotope": "79Br", "quadrupole_coupling_size_MHz": 324, "highest_NQR_line_MHz": 162}}}, "ground_state": {"method": "r²SCAN+rVV10", "program": "dft", "energy_above_hull_meV_per_atom": 9, "magnetic_order": "none"}, "notes_on_the_results": {"notes": ["In 10²¹ V/m², Vzz comes out as +0.03 (asymmetry 0.00) at Fr1 and −0.98 (asymmetry 0.00) at Ag. That isn't given as a value, since it changes much with the k-points.", "By Löwdin's projections, Br1's p orbital along the axis of Vzz holds 1.54 electrons, and the two across it 1.96 each on average; Br2's p orbital along the axis of Vzz holds 1.75 electrons, and the two across it 1.95 each on average; Br3's p orbital along the axis of Vzz holds 1.63 electrons, and the two across it 1.95 each on average. These counts move charge from anions to cations, so they compare only between sites with like neighbours, and to about 0.03 electron. In our tests such counts followed large changes of a gradient, but not always those of about 10%.", "At Fr2, a coarser mesh of k-points may change the gradient by up to a quarter, or by 0.04 × 10²¹ V/m² where it is small.", "We haven't compared a gradient at Fr2 with measurement, so the known error doesn't cover it.", "The remaining notes are on the crystal's structure and ground state.", "By the formula's charges, there are holes on its Ag or its anions, which r²SCAN+rVV10 may spread too far. So the real crystal may have moments or a gap, as most other salts with such holes do in our calculations."]}, "run_times": {"this_property": ["r²SCAN+rVV10 single point with electric field gradients, 2 runs (12 atoms): 10 s (243 k-points) and 35 s (576 k-points) on 16 vCPUs (Intel Xeon).", "r²SCAN+rVV10 single point (12 atoms, 243 k-points): 10 s on 16 vCPUs (AMD EPYC).", "Together these used 15 vCPU-minutes."]}}